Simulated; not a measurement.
{"series": "Single H atoms in oxygen vacancies in amorphous InGaZnO₄ (cooled at 270 K/ps)", "what_changes": "the site, named by the metals about the O that was taken out", "about": "These values are gathered from the members' own records, and the series may have further members that aren't given here. A pair of members is compared in the methods that have both. The methods disagree on it if two put it in opposite orders, each by more than any stated margin, and it's otherwise too close to tell if one is within that margin. Signs are counted likewise. A percentage is null where the mean size is within the margin. Agreement between methods doesn't show that they're right.", "quantities": [{"quantity": "the level (+1/−1) from the conduction edge, in eV"}, {"quantity": "the level (+1/−1) from the conduction edge once each charge has made the most downhill of its lowest few hops, if any, in eV"}, {"quantity": "the formation energy at charge +1, in eV"}, {"quantity": "the formation energy at charge −1, in eV"}, {"quantity": "the energy of filling the same site's vacancy from H₂, from charge 0 to +1, for each H and with electrons at the conduction edge, in eV", "methods_and_checks": ["Plane-wave PAW DFT, in periodic amorphous cells of about 72 metal atoms that a learned potential quenched and r²SCAN relaxed. r²SCAN found the structures, and the hybrids are single points there. DD-PBE0 has 1/ε∞ of exact exchange, and HISS is a double range-separated hybrid. \"HSE06, relaxed\" is no single point, but has each structure converged again in HSE06. At each charge DFT relaxed starting structures about the site, and for a full shell that stayed there a learned potential proposed more. The lowest form at the site was taken, which needn't be the lowest in the cell. Where hops were searched, it then settled, step by step, into any lower minimum that it reaches with its electrons kept, either over less than 0.2 eV or, if that minimum is no hop away, by a way no higher than its lowest hop. Values are for the settled form unless they say otherwise. Only forms with the H on metal were searched, and a hydroxyl beside trapped electrons may lie lower. Further electrons count as the defect's if a metal within 4.2 Å of the H has a good share of them, so their trap may be a new bond beside it. Some starts at −1 moved metals or an O by 1 to 3 Å to make room for one, and how fast such a form arises is unknown. The learned potential followed up only the first round of those starts, and only where that gave a new or lower form. A formation energy has the Fermi level at the conduction edge, counts O from ½O₂ and H from ½H₂ at rest, and has Kumagai and Oba's correction for a charge's images. A level (q/q′) is the Fermi level at which those charges tie. Levels are counted from the same method's conduction edge in the perfect cell, with its atoms at rest, so a negative one is in the gap and a positive one in the band. A site that has no such form, as one that traps nothing, has no value. From each method's conduction edge, 29 levels lay on average 0.57 eV higher in r²SCAN than in the RPA with G₀W₀'s edge, and 0.40 higher in HSE06 (19 and 14% of G₀W₀'s gap). DD-PBE0's and HISS's differed from the RPA's by 2 and 5% of it (root mean squares), though their gaps are 17% wider. In a larger sample r²SCAN's offset from the RPA was about 60% greater in Ga₂O₃ than in In-rich films, and HSE06's 35% (from seven and eight levels), so both probably understate a fall in levels with Ga. Shallow forms may ionise in a larger cell, and are commonest in films with little Ga. We found no measured thermodynamic level or formation energy of this defect in an amorphous film, so those and their trends with composition are unchecked. In crystalline ZnO, r²SCAN makes H on an O site a shallow donor, as is observed. Five of hydrogen's harmonic wavenumbers in crystalline ZnO and In₂O₃ were 5.3% from measured ones in r²SCAN (root mean square, with the stretches' anharmonicity taken out), which just misses our bar of 5%. This defect's two were 8% low and 5% high. HSE06's gap of amorphous InGaZnO₄ is 21% under measured ones, and DD-PBE0's and HISS's are 8 to 9% over."], "members": [{"member": "cell 1, site 118 (In2GaZn)", "r²SCAN": -0.43, "HSE06": -0.13, "DD-PBE0": 0.26, "HISS": 0.06, "HSE06, relaxed": -0.1}, {"member": "cell 1, site 146 (InGaZn2)", "r²SCAN": -1.27, "HSE06": -0.9, "DD-PBE0": -0.51, "HISS": -0.65, "HSE06, relaxed": -0.87}, {"member": "cell 1, site 88 (In2Ga)", "r²SCAN": -0.45, "HSE06": -0.23, "DD-PBE0": 0.14, "HISS": -0.11, "HSE06, relaxed": -0.19}, {"member": "cell 2, site 133 (InGaZn2)", "DD-PBE0": -0.26, "HISS": -0.28}, {"member": "cell 2, site 146 (InGaZn2)", "r²SCAN": -0.47, "HSE06": -0.18, "DD-PBE0": 0.2, "HISS": 0.05, "HSE06, relaxed": -0.17}, {"member": "cell 2, site 153 (InGaZn2)", "r²SCAN": -0.78, "HISS": -0.5}, {"member": "cell 3, site 101 (In2Ga)", "r²SCAN": -0.52, "HSE06": -0.2, "DD-PBE0": 0.19, "HISS": 0.04}, {"member": "cell 3, site 167 (In2Zn2)", "r²SCAN": -0.61, "HSE06": -0.31, "DD-PBE0": 0.07, "HISS": -0.15, "HSE06, relaxed": -0.26}, {"member": "cell 4, site 79 (InGaZn2)", "r²SCAN": -0.61, "HSE06": -0.34, "DD-PBE0": 0.03, "HISS": -0.15, "HSE06, relaxed": -0.31}, {"member": "cell 5, site 145 (In2Ga)", "r²SCAN": -0.42, "HSE06": -0.16, "DD-PBE0": 0.2, "HISS": -0.05, "HSE06, relaxed": -0.11}, {"member": "cell 6, site 100 (In2GaZn)", "HSE06": -0.66, "DD-PBE0": -0.32, "HISS": -0.64, "HSE06, relaxed": -0.61}, {"member": "cell 6, site 118 (In2Ga)", "r²SCAN": -0.77, "HSE06": -0.53, "DD-PBE0": -0.15, "HISS": -0.35, "HSE06, relaxed": -0.49}, {"member": "cell 6, site 80 (In2Zn)", "r²SCAN": -0.91, "DD-PBE0": -0.32, "HISS": -0.54, "HSE06, relaxed": -0.64}, {"member": "cell 7, site 137 (In2Zn2)", "r²SCAN": -0.95, "DD-PBE0": -0.37}, {"member": "cell 7, site 145 (In2GaZn)", "r²SCAN": -0.39, "HSE06": -0.18, "DD-PBE0": 0.18, "HISS": -0.06, "HSE06, relaxed": -0.15}, {"member": "cell 7, site 73 (In2Ga2)", "r²SCAN": -0.8, "HSE06": -0.65, "DD-PBE0": -0.32, "HISS": -0.62, "HSE06, relaxed": -0.56}, {"member": "cell 8, site 125 (InZn3)", "r²SCAN": -0.1, "HSE06": 0.2, "HISS": 0.45, "HSE06, relaxed": 0.24}]}, {"quantity": "the energy of filling the same site's vacancy from H₂, from charge +2 to +1, for each H and with electrons at the conduction edge, in eV", "methods_and_checks": ["Plane-wave PAW DFT, in periodic amorphous cells of about 72 metal atoms that a learned potential quenched and r²SCAN relaxed. r²SCAN found the structures, and the hybrids are single points there. DD-PBE0 has 1/ε∞ of exact exchange, and HISS is a double range-separated hybrid. \"HSE06, relaxed\" is no single point, but has each structure converged again in HSE06. At each charge DFT relaxed starting structures about the site, and for a full shell that stayed there a learned potential proposed more. The lowest form at the site was taken, which needn't be the lowest in the cell. Where hops were searched, it then settled, step by step, into any lower minimum that it reaches with its electrons kept, either over less than 0.2 eV or, if that minimum is no hop away, by a way no higher than its lowest hop. Values are for the settled form unless they say otherwise. Only forms with the H on metal were searched, and a hydroxyl beside trapped electrons may lie lower. Further electrons count as the defect's if a metal within 4.2 Å of the H has a good share of them, so their trap may be a new bond beside it. Some starts at −1 moved metals or an O by 1 to 3 Å to make room for one, and how fast such a form arises is unknown. The learned potential followed up only the first round of those starts, and only where that gave a new or lower form. A formation energy has the Fermi level at the conduction edge, counts O from ½O₂ and H from ½H₂ at rest, and has Kumagai and Oba's correction for a charge's images. A level (q/q′) is the Fermi level at which those charges tie. Levels are counted from the same method's conduction edge in the perfect cell, with its atoms at rest, so a negative one is in the gap and a positive one in the band. A site that has no such form, as one that traps nothing, has no value. From each method's conduction edge, 29 levels lay on average 0.57 eV higher in r²SCAN than in the RPA with G₀W₀'s edge, and 0.40 higher in HSE06 (19 and 14% of G₀W₀'s gap). DD-PBE0's and HISS's differed from the RPA's by 2 and 5% of it (root mean squares), though their gaps are 17% wider. In a larger sample r²SCAN's offset from the RPA was about 60% greater in Ga₂O₃ than in In-rich films, and HSE06's 35% (from seven and eight levels), so both probably understate a fall in levels with Ga. Shallow forms may ionise in a larger cell, and are commonest in films with little Ga. We found no measured thermodynamic level or formation energy of this defect in an amorphous film, so those and their trends with composition are unchecked. In crystalline ZnO, r²SCAN makes H on an O site a shallow donor, as is observed. Five of hydrogen's harmonic wavenumbers in crystalline ZnO and In₂O₃ were 5.3% from measured ones in r²SCAN (root mean square, with the stretches' anharmonicity taken out), which just misses our bar of 5%. This defect's two were 8% low and 5% high. HSE06's gap of amorphous InGaZnO₄ is 21% under measured ones, and DD-PBE0's and HISS's are 8 to 9% over."], "members": [{"member": "cell 1, site 118 (In2GaZn)", "r²SCAN": -0.24, "HSE06": -0.52, "DD-PBE0": -0.97, "HISS": -1.06, "HSE06, relaxed": -0.53}, {"member": "cell 1, site 146 (InGaZn2)", "r²SCAN": 0.19, "HSE06": 0.06, "DD-PBE0": -0.34}, {"member": "cell 1, site 88 (In2Ga)", "r²SCAN": -0.97, "HSE06": -1.26, "DD-PBE0": -1.73, "HISS": -1.88, "HSE06, relaxed": -1.28}, {"member": "cell 2, site 133 (InGaZn2)", "r²SCAN": 0.01, "HSE06": -0.19, "DD-PBE0": -0.6, "HISS": -0.55}, {"member": "cell 2, site 146 (InGaZn2)", "r²SCAN": -0.71, "DD-PBE0": -1.46, "HISS": -1.63, "HSE06, relaxed": -1.01}, {"member": "cell 2, site 153 (InGaZn2)", "r²SCAN": -0.39, "HSE06": -0.45, "DD-PBE0": -0.84, "HISS": -0.64, "HSE06, relaxed": -0.47}, {"member": "cell 3, site 101 (In2Ga)", "r²SCAN": -0.34, "HSE06": -0.51, "HISS": -0.9, "HSE06, relaxed": -0.53}, {"member": "cell 3, site 167 (In2Zn2)", "r²SCAN": -0.78, "HSE06": -1.01, "DD-PBE0": -1.48, "HISS": -1.63}, {"member": "cell 4, site 79 (InGaZn2)", "r²SCAN": -1.34, "HSE06": -1.52, "DD-PBE0": -1.94, "HISS": -1.88, "HSE06, relaxed": -1.55}, {"member": "cell 5, site 145 (In2Ga)", "r²SCAN": -0.97, "HSE06": -1.15, "DD-PBE0": -1.58, "HISS": -1.62, "HSE06, relaxed": -1.19}, {"member": "cell 6, site 100 (In2GaZn)", "r²SCAN": 0.1, "HSE06": 0.02, "DD-PBE0": -0.39, "HISS": -0.37, "HSE06, relaxed": 0.0}, {"member": "cell 6, site 118 (In2Ga)", "r²SCAN": -0.33, "HSE06": -0.43, "DD-PBE0": -0.87, "HISS": -0.88, "HSE06, relaxed": -0.43}, {"member": "cell 6, site 80 (In2Zn)", "r²SCAN": -0.25, "HSE06": -0.48, "HISS": -0.91, "HSE06, relaxed": -0.52}, {"member": "cell 7, site 137 (In2Zn2)", "r²SCAN": -0.14, "HSE06": -0.43, "DD-PBE0": -0.89, "HISS": -1.01, "HSE06, relaxed": -0.42}, {"member": "cell 7, site 145 (In2GaZn)", "r²SCAN": -0.57, "HISS": -1.1, "HSE06, relaxed": -0.73}, {"member": "cell 7, site 73 (In2Ga2)", "r²SCAN": 0.6, "HSE06": 0.49, "DD-PBE0": 0.11, "HISS": 0.24, "HSE06, relaxed": 0.47}, {"member": "cell 8, site 125 (InZn3)", "r²SCAN": -0.31, "HSE06": -0.41, "DD-PBE0": -0.8, "HISS": -0.64, "HSE06, relaxed": -0.47}]}, {"quantity": "the barrier of the lowest hop found at charge +1 (from H on metal to a hydroxyl), in eV", "methods_and_checks": ["Plane-wave PAW DFT, in periodic amorphous cells of about 72 metal atoms that a learned potential quenched and r²SCAN relaxed. r²SCAN found the structures, and the hybrids are single points there. DD-PBE0 has 1/ε∞ of exact exchange, and HISS is a double range-separated hybrid. \"HSE06, relaxed\" is no single point, but has each structure converged again in HSE06. At each charge DFT relaxed starting structures about the site, and for a full shell that stayed there a learned potential proposed more. The lowest form at the site was taken, which needn't be the lowest in the cell. Where hops were searched, it then settled, step by step, into any lower minimum that it reaches with its electrons kept, either over less than 0.2 eV or, if that minimum is no hop away, by a way no higher than its lowest hop. Values are for the settled form unless they say otherwise. Only forms with the H on metal were searched, and a hydroxyl beside trapped electrons may lie lower. Further electrons count as the defect's if a metal within 4.2 Å of the H has a good share of them, so their trap may be a new bond beside it. Some starts at −1 moved metals or an O by 1 to 3 Å to make room for one, and how fast such a form arises is unknown. The learned potential followed up only the first round of those starts, and only where that gave a new or lower form. A hop moves an O or H by over 1.5 Å to another site, or changes what an H is bonded to. It keeps any trapped electrons at every minimum and saddle on its way, and in r²SCAN has a barrier back of at least 0.15 eV. Its barrier is r²SCAN's highest saddle over the start, with no zero-point energy or correction for images. Where it has several, those within 0.1 eV of that one were tested too, and some lower ones, as where its prefactor is large. Its rate adds the waiting time over any of them that lengthens the wait by a quarter or more in some method. An untested one may still be the slowest. A rate is along that one way, and counts no time in any minimum but the start. A hop's end may fall further. A single hop may be undone, so these aren't the activation energies of diffusion. A hop is a site's lowest of its sort in r²SCAN, even where the defect would sooner ionise. A site has no value where none of that sort was converged, and may have none where its search suggests a lower one, so those that have one needn't be typical. Nor has it one in a method in which the hop is shallow, with a filled level at its start or a counted saddle over the conduction edge or within 0.3 eV of it. Against the RPA at the same structures, 36 barriers of defects with H were on average 12% lower in r²SCAN, and 7 to 8% in HSE06 and DD-PBE0, while HISS's scattered by 12%. For 24 of bare vacancies, the root mean square difference was 5% in HSE06 and DD-PBE0, 10% in r²SCAN and 14% in HISS. Converged again in cells eight times as large, in r²SCAN at the lower cutoff, 61 barriers moved by 0.10 eV (root mean square; 12% of their mean), and most where the defect rearranges the film widely. Nine more had saddles whose filled level lay over r²SCAN's conduction edge or within 0.3 eV of it, and at least four of those ionised. Even with their electrons kept at the defect, the nine fell by 25% on average (17% in HSE06 at those structures), and two by over 75%. We found no measured barrier or rate that is known to be this defect's, so these values are unchecked. Models of films' anneals and transistors' drift that were built on like calculations have missed their tests against measurements."], "members": [{"member": "cell 1, site 118 (In2GaZn)", "r²SCAN": 1.09, "HSE06": 1.2, "DD-PBE0": 1.26, "HISS": 1.52, "HSE06, relaxed": 1.2}, {"member": "cell 1, site 146 (InGaZn2)", "r²SCAN": 1.6, "HSE06": 1.76, "DD-PBE0": 1.85, "HISS": 2.19, "HSE06, relaxed": 1.75}, {"member": "cell 1, site 88 (In2Ga)", "r²SCAN": 1.26, "HSE06": 1.42, "DD-PBE0": 1.51, "HISS": 1.85, "HSE06, relaxed": 1.42}, {"member": "cell 2, site 133 (InGaZn2)", "note": "Its own metals are InZn2.", "HSE06": 0.95, "HISS": 1.03, "HSE06, relaxed": 0.94}, {"member": "cell 2, site 146 (InGaZn2)", "r²SCAN": 0.96, "DD-PBE0": 1.06, "HISS": 1.46}, {"member": "cell 2, site 153 (InGaZn2)", "r²SCAN": 1.03, "HSE06": 1.11, "DD-PBE0": 1.16, "HISS": 1.37, "HSE06, relaxed": 1.11}, {"member": "cell 3, site 101 (In2Ga)", "r²SCAN": 1.41, "HSE06": 1.48, "DD-PBE0": 1.52, "HISS": 1.65, "HSE06, relaxed": 1.48}, {"member": "cell 3, site 121 (In2Zn2)", "r²SCAN": 1.49, "HSE06": 1.55, "DD-PBE0": 1.61, "HISS": 1.83, "HSE06, relaxed": 1.54}, {"member": "cell 3, site 167 (In2Zn2)", "r²SCAN": 1.16, "HSE06": 1.18, "DD-PBE0": 1.23, "HISS": 1.5, "HSE06, relaxed": 1.18}, {"member": "cell 4, site 121 (InGaZn)", "note": "Its defect led to a lower form of the cell.", "r²SCAN": 1.19, "HSE06": 1.26, "DD-PBE0": 1.32, "HISS": 1.53, "HSE06, relaxed": 1.26}, {"member": "cell 4, site 79 (InGaZn2)", "r²SCAN": 1.44, "HSE06": 1.62, "DD-PBE0": 1.69, "HISS": 1.96, "HSE06, relaxed": 1.61}, {"member": "cell 4, site 84 (InGaZn)", "note": "Its defect led to a lower form of the cell.", "r²SCAN": 1.05, "HSE06": 1.1, "DD-PBE0": 1.12, "HISS": 1.19, "HSE06, relaxed": 1.1}, {"member": "cell 5, site 112 (In2Ga2)", "note": "In r²SCAN it would probably ionise first.", "r²SCAN": 1.99, "HSE06": 2.28, "DD-PBE0": 2.39, "HISS": 2.85}, {"member": "cell 5, site 122 (InGa2)", "note": "Its defect led to a lower form of the cell.", "HSE06, relaxed": 1.0}, {"member": "cell 5, site 145 (In2Ga)", "HSE06": 1.21, "DD-PBE0": 1.25, "HISS": 1.41, "HSE06, relaxed": 1.22}, {"member": "cell 6, site 100 (In2GaZn)", "r²SCAN": 0.86, "DD-PBE0": 0.95, "HISS": 1.1, "HSE06, relaxed": 0.89}, {"member": "cell 6, site 80 (In2Zn)", "r²SCAN": 1.51, "HSE06": 1.57, "DD-PBE0": 1.61, "HISS": 1.8, "HSE06, relaxed": 1.57}, {"member": "cell 7, site 137 (In2Zn2)", "note": "In r²SCAN it would probably ionise first.", "r²SCAN": 1.67, "HSE06": 1.8, "HISS": 2.07}, {"member": "cell 7, site 145 (In2GaZn)", "r²SCAN": 1.17, "HSE06": 1.23, "DD-PBE0": 1.29, "HISS": 1.51, "HSE06, relaxed": 1.23}, {"member": "cell 7, site 73 (In2Ga2)", "r²SCAN": 1.69, "HSE06": 1.74, "DD-PBE0": 1.78, "HISS": 1.92, "HSE06, relaxed": 1.74}, {"member": "cell 8, site 125 (InZn3)", "r²SCAN": 1.07, "HSE06": 1.16, "DD-PBE0": 1.2, "HISS": 1.36, "HSE06, relaxed": 1.16}, {"member": "cell 8, site 156 (In2Zn2)", "r²SCAN": 1.53, "HSE06": 1.59, "DD-PBE0": 1.64, "HISS": 1.8, "HSE06, relaxed": 1.57}]}, {"quantity": "the barrier of the lowest hop found at charge +1 (H moves among the metals), in eV", "methods_and_checks": ["Plane-wave PAW DFT, in periodic amorphous cells of about 72 metal atoms that a learned potential quenched and r²SCAN relaxed. r²SCAN found the structures, and the hybrids are single points there. DD-PBE0 has 1/ε∞ of exact exchange, and HISS is a double range-separated hybrid. \"HSE06, relaxed\" is no single point, but has each structure converged again in HSE06. At each charge DFT relaxed starting structures about the site, and for a full shell that stayed there a learned potential proposed more. The lowest form at the site was taken, which needn't be the lowest in the cell. Where hops were searched, it then settled, step by step, into any lower minimum that it reaches with its electrons kept, either over less than 0.2 eV or, if that minimum is no hop away, by a way no higher than its lowest hop. Values are for the settled form unless they say otherwise. Only forms with the H on metal were searched, and a hydroxyl beside trapped electrons may lie lower. Further electrons count as the defect's if a metal within 4.2 Å of the H has a good share of them, so their trap may be a new bond beside it. Some starts at −1 moved metals or an O by 1 to 3 Å to make room for one, and how fast such a form arises is unknown. The learned potential followed up only the first round of those starts, and only where that gave a new or lower form. A hop moves an O or H by over 1.5 Å to another site, or changes what an H is bonded to. It keeps any trapped electrons at every minimum and saddle on its way, and in r²SCAN has a barrier back of at least 0.15 eV. Its barrier is r²SCAN's highest saddle over the start, with no zero-point energy or correction for images. Where it has several, those within 0.1 eV of that one were tested too, and some lower ones, as where its prefactor is large. Its rate adds the waiting time over any of them that lengthens the wait by a quarter or more in some method. An untested one may still be the slowest. A rate is along that one way, and counts no time in any minimum but the start. A hop's end may fall further. A single hop may be undone, so these aren't the activation energies of diffusion. A hop is a site's lowest of its sort in r²SCAN, even where the defect would sooner ionise. A site has no value where none of that sort was converged, and may have none where its search suggests a lower one, so those that have one needn't be typical. Nor has it one in a method in which the hop is shallow, with a filled level at its start or a counted saddle over the conduction edge or within 0.3 eV of it. Against the RPA at the same structures, 36 barriers of defects with H were on average 12% lower in r²SCAN, and 7 to 8% in HSE06 and DD-PBE0, while HISS's scattered by 12%. For 24 of bare vacancies, the root mean square difference was 5% in HSE06 and DD-PBE0, 10% in r²SCAN and 14% in HISS. Converged again in cells eight times as large, in r²SCAN at the lower cutoff, 61 barriers moved by 0.10 eV (root mean square; 12% of their mean), and most where the defect rearranges the film widely. Nine more had saddles whose filled level lay over r²SCAN's conduction edge or within 0.3 eV of it, and at least four of those ionised. Even with their electrons kept at the defect, the nine fell by 25% on average (17% in HSE06 at those structures), and two by over 75%. We found no measured barrier or rate that is known to be this defect's, so these values are unchecked. Models of films' anneals and transistors' drift that were built on like calculations have missed their tests against measurements."], "members": [{"member": "cell 1, site 118 (In2GaZn)", "r²SCAN": 1.38, "HSE06": 1.41, "DD-PBE0": 1.42, "HISS": 1.52, "HSE06, relaxed": 1.41}, {"member": "cell 1, site 146 (InGaZn2)", "r²SCAN": 1.11, "HSE06": 1.19, "DD-PBE0": 1.21, "HISS": 1.29, "HSE06, relaxed": 1.19}, {"member": "cell 1, site 88 (In2Ga)", "r²SCAN": 1.9, "HSE06": 2.01, "DD-PBE0": 2.04, "HISS": 2.24, "HSE06, relaxed": 2.0}, {"member": "cell 2, site 133 (InGaZn2)", "note": "Its own metals are InZn2.", "r²SCAN": 0.8, "HSE06": 0.89, "DD-PBE0": 0.94, "HISS": 1.18, "HSE06, relaxed": 0.89}, {"member": "cell 2, site 146 (InGaZn2)", "r²SCAN": 1.69, "HSE06": 1.63, "DD-PBE0": 1.6, "HISS": 1.57, "HSE06, relaxed": 1.65}, {"member": "cell 2, site 153 (InGaZn2)", "r²SCAN": 0.66, "HSE06": 0.75, "DD-PBE0": 0.78, "HISS": 0.88, "HSE06, relaxed": 0.76}, {"member": "cell 3, site 101 (In2Ga)", "r²SCAN": 1.07, "HSE06": 1.13, "DD-PBE0": 1.15, "HISS": 1.26, "HSE06, relaxed": 1.12}, {"member": "cell 3, site 121 (In2Zn2)", "r²SCAN": 2.34, "HSE06": 2.5, "DD-PBE0": 2.55, "HISS": 2.74, "HSE06, relaxed": 2.48}, {"member": "cell 3, site 167 (In2Zn2)", "r²SCAN": 1.15, "HSE06": 1.35, "DD-PBE0": 1.46, "HISS": 1.88, "HSE06, relaxed": 1.34}, {"member": "cell 4, site 79 (InGaZn2)", "r²SCAN": 2.0, "HSE06": 1.95, "DD-PBE0": 1.94, "HISS": 1.92, "HSE06, relaxed": 1.96}, {"member": "cell 4, site 84 (InGaZn)", "note": "Its defect led to a lower form of the cell.", "r²SCAN": 1.06, "HSE06": 1.12, "DD-PBE0": 1.11, "HISS": 1.1, "HSE06, relaxed": 1.11}, {"member": "cell 5, site 112 (In2Ga2)", "note": "In r²SCAN it would probably ionise first.", "r²SCAN": 1.66, "HSE06": 1.82, "DD-PBE0": 1.88, "HISS": 2.19, "HSE06, relaxed": 1.8}, {"member": "cell 5, site 122 (InGa2)", "note": "Its defect led to a lower form of the cell."}, {"member": "cell 6, site 100 (In2GaZn)", "r²SCAN": 1.87, "HSE06": 1.8, "DD-PBE0": 1.8, "HISS": 1.85}, {"member": "cell 6, site 118 (In2Ga)", "note": "Its own metals are InZn3.", "r²SCAN": 0.91, "DD-PBE0": 0.97, "HISS": 1.13, "HSE06, relaxed": 0.94}, {"member": "cell 6, site 80 (In2Zn)", "r²SCAN": 1.03, "HSE06": 1.12, "HISS": 1.23, "HSE06, relaxed": 1.12}, {"member": "cell 7, site 137 (In2Zn2)", "note": "In r²SCAN it would probably ionise first.", "r²SCAN": 2.22, "HSE06": 2.24, "DD-PBE0": 2.26, "HISS": 2.36, "HSE06, relaxed": 2.24}, {"member": "cell 7, site 145 (In2GaZn)", "r²SCAN": 2.28, "HSE06": 2.23, "DD-PBE0": 2.24, "HISS": 2.27, "HSE06, relaxed": 2.23}, {"member": "cell 7, site 73 (In2Ga2)", "r²SCAN": 1.39, "HSE06": 1.48, "DD-PBE0": 1.5, "HISS": 1.57, "HSE06, relaxed": 1.47}, {"member": "cell 8, site 107 (GaZn3)", "r²SCAN": 0.5, "HSE06": 0.56, "DD-PBE0": 0.59, "HISS": 0.73}, {"member": "cell 8, site 125 (InZn3)", "r²SCAN": 0.33, "HSE06": 0.38, "DD-PBE0": 0.39, "HISS": 0.41, "HSE06, relaxed": 0.39}, {"member": "cell 8, site 156 (In2Zn2)", "r²SCAN": 1.77, "HSE06": 1.84, "DD-PBE0": 1.87, "HISS": 2.03, "HSE06, relaxed": 1.84}]}]}